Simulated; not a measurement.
{"formula": "C9H5N3", "space_group": "P2_1/c", "property": "point defect", "of": {"defect": "Si on N's site", "site": ["N", "4e", 0.3819, 0.0381, 0.6582]}, "method": {"name": "HSE06 supercell at one k-point, with the atoms held where r²SCAN+rVV10 left them after a search in PBEsol, and corrected for its size", "program": "VASP 6.6.1, with our DFT code for the band gap and the permittivities, and pydefect 0.10.1 for the correction"}, "notes": ["Charges from +3 to −1 were calculated, in a supercell of 204 atoms whose images lie 10.8 Å apart. There, at one mean-value k-point, away from Γ, VASP relaxed 20 defect structures with PBEsol, and then, with r²SCAN+rVV10, the best at each charge that the defect held. A relaxation stops, often at its first step in the second functional, once it is predicted to gain under 4 meV more in the first or 8 meV in the second, and that gain is counted. One that runs out of steps may have up to 50 meV left. The size correction (after Kumagai and Oba) uses a static permittivity of 2.7 to 4.3 by axis. Of three sites it is on the one that is lowest at a charge of −1, by 0.27 and 0.96 eV in PBEsol. Its other charges were started only there, and on another site its levels may differ.", "Only the nearest neighbours are listed, so longer bonds may be left out.", "The remaining notes are on the crystal's structure and ground state.", "In a crystal of molecules, the gap in r²SCAN+rVV10 was typically 35 to 45% narrower than by G₀W₀ in our tests."], "caution": "Some of these results are doubtful; see the notes after them.", "values": {"host_band_gap_eV": 3.13, "stable_charges": [1, 0], "transition_levels": [{"charges": "+1/0", "above_valence_band_eV": 0.77, "below_conduction_band_eV": 2.35}]}, "structure": {"cell": {"a": 3.74, "b": 18.731, "c": 10.029, "beta": 92.03}, "sites": [["C", "4e", 0.0531, 0.1709, 0.4206], ["C", "4e", 0.1231, 0.1057, 0.4776], ["C", "4e", 0.1654, 0.2346, 0.4849], ["C", "4e", 0.3147, 0.1023, 0.6015], ["C", "4e", 0.3136, 0.6026, 0.6631], ["C", "4e", 0.3532, 0.233, 0.6048], ["C", "4e", 0.3509, 0.028, 0.1642], ["C", "4e", 0.4341, 0.167, 0.6653], ["C", "4e", 0.4354, 0.5389, 0.7265], ["H", "4e", 0.0303, 0.0564, 0.4315], ["H", "4e", 0.0947, 0.6743, 0.1741], ["H", "4e", 0.0989, 0.215, 0.9379], ["H", "4e", 0.1634, 0.6002, 0.5685], ["H", "4e", 0.4412, 0.2183, 0.1543], ["N", "4e", 0.2703, 0.0805, 0.1102], ["N", "4e", 0.3769, 0.6653, 0.7168], ["N", "4e", 0.3819, 0.0381, 0.6582]], "relaxed_in": "r²SCAN+rVV10", "starting_structure": "a measured one from the Crystallography Open Database"}, "ground_state": {"method": "r²SCAN+rVV10", "program": "our DFT code", "energy_above_hull_meV_per_atom": 285, "magnetic_order": "none"}, "notes_on_the_results": {"notes": ["VASP then ran HSE06 on four of the defect's structures and on the perfect cell, with the atoms held. Those are the states that were stable in r²SCAN or might become so, and the hybrid hasn't tested any other charge. The valence-band top is the perfect cell's highest level, moved by r²SCAN's step from its k-point to the true top, and the gap of 3.1 eV is HSE06's by our DFT code.", "As the Fermi level rises through the gap, the defect's charge goes from +1 to 0. (+1/0) lies 0.77 eV above the valence-band top and 2.35 eV below the conduction-band bottom. No negative state was found to be stable in the gap (though the crossing (0/−1) lies only 0.18 eV inside the conduction band).", "Counting from the valence-band top, the study from r²SCAN+rVV10's energies, in the same gap, has (+1/0) at 0.77 eV.", "At a charge of 0, with one unpaired electron and 58% of the atoms' spin on three N and one C, it has 1 N at 1.75 Å and 2 C at 1.78 Å, where N had 2 C at 1.32 to 1.35 Å, and lies 1.2 Å off the site, and 2 H atoms have moved 0.8 to 1.1 Å away from the defect's site. At a charge of +1, it has 2 C at 1.80 Å and 1 N at 1.85 Å, where N had 2 C at 1.32 to 1.35 Å, and lies 1.5 Å off the site, and 3 H atoms have moved 0.9 to 1.1 Å away from the defect's site.", "HSE06 often makes so wide a gap too narrow, by a few tenths of an eV or, in the widest, by over 2 eV, so levels may lie further from one edge or both than is given, and one just inside the true gap may be missed."], "on_the_method": {"known_error": "Only two deep acceptors' levels were checked, which were 0.06 and 0.13 eV deeper than measured."}}, "run_times": {"this_property": ["Our DFT code, r²SCAN single point, 2 runs (68 atoms): 14 s (16 k-points) and 38 s (54 k-points) on 16 vCPUs (Intel Xeon).", "Our DFT code, r²SCAN single point with band energies, 3 runs (68 atoms): from 13 s (28 k-points, bands at 4 k-points) to 19 s (16 k-points, bands at 12 k-points) on 16 vCPUs, summing to 49 s.", "Our DFT code, HSE06 single point with band energies (68 atoms, 12 k-points, bands at 2 k-points): 5.1 min on 32 vCPUs (Intel Xeon).", "Our DFT code, r²SCAN DFPT Γ-point phonons, permittivity and Born charges with their ground state (68 atoms, 20 k-points, further k-points of its own for the field's response): 2.5 min on 16 vCPUs (AMD EPYC).", "pydefect, finite-size charge corrections, 28 runs: 2 to 6 s each on 4 vCPUs, summing to 1.7 min.", "Its runs, timed or not, include those on the perfect crystal, and the semilocal search for the defect's structures."]}}